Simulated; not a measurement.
{"formula": "SrTaON2", "space_group": "C2/m", "property": "Bader charges", "method": {"name": "r²SCAN, with Bader's analysis of the density", "program": "our DFT code", "known_error": "In our tests on over 100 crystals, our DFT code's and VASP's mean charges of an element differed by 0.01 e in the median, and by about 0.3 e at most, in perchlorates, where our DFT code's match a calculation with all the electrons."}, "notes": ["Sites are numbered by element in the order of the structure's list, and are given only where an element's atoms differ by 0.05 e or more.", "A Bader charge is not an oxidation state: in a salt it's usually smaller, and in an alloy it also counts how the atoms share the space.", "Our own script averages the atoms' charges, and gives any maximum of the density on a bond between two like atoms of a non-metal or metalloid to those atoms.", "The values leave out spin–orbit coupling.", "The remaining notes are on the crystal's structure and ground state.", "The gap in r²SCAN is typically 20 to 30% too narrow, by our tests."], "values": {"mean_charges_e": {"Sr": 1.57, "Ta": 2.6, "O": -1.33, "N": -1.42}, "charges_of_unlike_sites_e": {"N1": -1.71, "N2": -1.13}, "mean_basin_volumes_Å3": {"Sr": 18.2, "Ta": 11.4, "O": 19.4, "N": 15.0}}, "structure": {"cell": {"a": 15.032, "b": 3.654, "c": 6.086, "beta": 107.85}, "sites": [["Sr", "4i", 0.0824, 0, 0.2944], ["Ta", "4i", 0.3416, 0, 0.1009], ["O", "4i", 0.3798, 0, 0.4242], ["N", "4i", 0.1947, 0, 0.0484], ["N", "4i", 0.463, 0, 0.0422]], "relaxed_in": "r²SCAN", "starting_structure": "a calculated one from the Open Quantum Materials Database"}, "ground_state": {"method": "r²SCAN", "program": "our DFT code", "energy_above_hull_meV_per_atom": 95, "magnetic_order": "none"}, "run_times": {"this_property": ["Our DFT code, r²SCAN single point with Bader charges (10 atoms, 240 k-points): 19 s on 4 vCPUs (AMD EPYC)."]}}